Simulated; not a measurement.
{"what": "the Hf 4f XPS line, atom by atom", "series": ["the Hf 4f line in this stack, by the atom's bonds and depth, with typical atoms of the commonest and the most unlike bondings"], "stack": "HfO₂ on In-terminated InP(001)", "model": "The clean cell has 221 atoms and is 11.8 × 11.8 Å in the plane. It repeats 16 Å of InP and 12 Å of amorphous HfO₂, with no vacuum. The cell is a periodic stack of 16 Å of InP(001), at its own r²SCAN lattice in the plane, and 12 Å of amorphous HfO₂, of about 9.7 g/cm³. The channel's two faces have 36 In–O and 2 In–H bonds. Two of the crystal's own bonds beside them have opened. The film has just enough oxygen to close every shell. The learned potentials NEP89 and PET-MAD melted the film and cooled it over about 160 ps, with restraints that kept the faces' chosen bonds, the layers and a small dipole, and kept it from crystallising. It was chosen from several such quenches for a clean gap and a weak field in the channel, in r²SCAN. r²SCAN made and undid 24 defects in it, to let it settle, and relaxed its atoms and its period. A real interface has many local structures, and this is only one model.", "method": "XPS binding energies by ΔSCF in VASP 6.6.1, with plane waves to 420 eV and PAW potentials, in the screened hybrid HSE06, the meta-GGA r²SCAN and the GGA PBEsol, each self-consistent. A binding energy is the total energy with one core electron taken from one atom, less the ground state's, with the atoms held. The valence electrons relax about the hole. The hole is spherical and has no spin, and the other core electrons are frozen, so there are no multiplets, spin–orbit splittings, satellites or widths. The structures were relaxed beforehand in our DFT code's HSE06. The runs have the one k-point (¼, ¼, ¼). The electron leaves the cell, and the hole's periodic images are removed by this study's own solution of Komsa and Pasquarello's model, with the layers' calculated optical permittivities. That leaves a lone hole at its nearest interface, with the thick layer on each side going on for ever, and with any layer of under 8.5 Å between them as it is. No layer has free carriers. The PAW files are H, Hf_sv_GW, In_d, O and P_GW. VASP's warning from BRMIX comes once, as a charged cell's run starts from neutral atoms' densities, and is harmless there. Where mixing didn't settle, a run went on by direct minimisation, and any error from FEXCP is that first try's.", "known_errors": "Against measurements, this study's HSE06 values (r²SCAN's at metals) were off on average by 0.32 eV (28.4%) in 55 shifts of atoms at interfaces or defects (with the right sign in 50 of the 51 of 0.3 eV or more), 0.33 eV (12.1%) in 16 shifts between layers (with the right sign in 16 of the 16 of 0.3 eV or more) and 0.42 eV (42% of a typical shift of 1 eV) in 38 lines counted from another element's or from a metal's Fermi level. Our marks are 25% with nine right signs in ten for each of the first two groups, and 0.5 eV for the third. By those, the first misses. Without GeO₂'s values, whose miss led us to change Ge's PAW file, the first group was 0.29 eV (26.6%) off, and the first misses. 49 more measured values have no calculated one. A measured peak's assignment to a bonding is itself often inferred, and some were measured on another shell, as Ga's and Ge's 3d. As a test of the frozen core, HSE06's shifts between gas molecules were set against all-electron ΔSCF in PySCF: Hf 4f was, on average over 3 shifts, 0.29 eV (21%) too large. In r²SCAN, a cell of twice the area moved six shifts in three clean stacks by up to 0.04 eV (4% of a shift of 1 eV), and a 4 × 4 mesh of k-points by up to 0.01. A shift between two layers includes this model's interface dipole. Its error can only be judged from the band offsets, which have the functional's own error too. In our DFT code's HSE06 its barrier for holes from InP into amorphous HfO₂, as a mean over its interfaces, is 0.15 eV (8%) under one laboratory's measurement.", "conventions": "A shift is positive where the binding energy is higher, and counts from a layer's mean line in the clean stack: Hf 4f from that of the amorphous HfO₂. A mean line is that of the layer's regular inner atoms, with their mean initial state and the mean screening of up to three of them. A shift's initial-state part is that of the core's Kohn–Sham level in the ground state, and its final-state part is the rest, which comes from how the hole is screened. Each binding energy is calculated as a difference from the same line in a gas. A shift uses no measured value. The valence edge of InP is its bulk's, at the layer's middle in the clean stack, in each functional's own bands, and a crystal's includes spin–orbit coupling. Its distance from this cell's last filled level is our DFT code's, with r²SCAN's for PBEsol. A measurement from the Fermi level is higher by that level's height over the edge. An IAO charge is an atom's charge in our DFT code's intrinsic atomic orbitals, in HSE06, without the hole. Atoms keep their numbers in the clean stack. A depth counts from the plane that divides two layers, which an interface's own atoms can lie on either side of. Interface 1 is the upper cation-terminated (001) face of InP under HfO₂. Interface 2 is the lower cation-terminated (001) face of InP under HfO₂.", "mean_lines": [{"line": "Hf 4f", "layer": "amorphous HfO₂", "inner_atoms": 21, "of_which_a_hole_counts_in_the_mean": 3, "shift_eV": "the zero", "Hf 4f binding energy from the valence edge of InP, less that of gaseous HfF₄ from the vacuum, eV": {"HSE06": -9.93, "r²SCAN": -9.58, "PBEsol": -9.41}, "standard_deviation_of_their_initial_state_shifts_in_PBEsol_eV": 0.37, "slope_of_the_layer's_initial_state_shifts_along_z_in_PBEsol_eV_per_nm": -0.16, "part of the line that is screening by the other layers, in the continuum model, eV": -0.06}], "atoms_with_a_hole": [{"atom": "Hf191", "place": "1.8 Å into the amorphous HfO₂ from interface 1", "bonds_angstrom": {"O186": 2.006, "O92": 2.03, "O150": 2.049, "O146": 2.095, "O94": 2.21, "O95": 2.249}, "iao_charge": 1.57, "Hf 4f shift, eV": {"HSE06": 0.02, "r²SCAN": 0.01, "PBEsol": 0.01}, "parts_of_PBEsol's_shift_eV": {"initial_state": 0.08, "final_state": -0.07}}, {"atom": "Hf179", "place": "3.4 Å into the amorphous HfO₂ from interface 1", "bonds_angstrom": {"O206": 2.027, "O118": 2.079, "O214": 2.097, "O153": 2.102, "O170": 2.271, "O100": 2.272, "O173": 2.29, "O125": 2.779}, "iao_charge": 1.52, "Hf 4f shift, eV": {"HSE06": -0.06, "r²SCAN": -0.04, "PBEsol": -0.05}, "parts_of_PBEsol's_shift_eV": {"initial_state": 0.0, "final_state": -0.05}}, {"atom": "Hf163", "place": "3.8 Å into the amorphous HfO₂ from interface 1", "bonds_angstrom": {"O123": 2.069, "O150": 2.084, "O135": 2.096, "O117": 2.13, "O115": 2.232, "O125": 2.262, "O201": 2.341}, "iao_charge": 1.56, "Hf 4f shift, eV": {"HSE06": 0.4, "r²SCAN": 0.38, "PBEsol": 0.35}, "parts_of_PBEsol's_shift_eV": {"initial_state": 0.41, "final_state": -0.06}}, {"atom": "Hf113", "place": "5.8 Å into the amorphous HfO₂ from interface 1", "bonds_angstrom": {"O221": 2.014, "O173": 2.025, "O194": 2.1, "O156": 2.173, "O131": 2.192, "O193": 2.199}, "iao_charge": 1.6, "Hf 4f shift, eV": {"HSE06": 0.03, "r²SCAN": 0.01, "PBEsol": 0.02}, "parts_of_PBEsol's_shift_eV": {"initial_state": 0.0, "final_state": 0.02}}, {"atom": "Hf181", "place": "5.8 Å into the amorphous HfO₂ from interface 2", "bonds_angstrom": {"O193": 1.986, "O172": 2.041, "O114": 2.071, "O178": 2.078, "O116": 2.15, "O131": 2.167}, "iao_charge": 1.5, "Hf 4f shift, eV": {"HSE06": -0.37, "r²SCAN": -0.36, "PBEsol": -0.34}, "parts_of_PBEsol's_shift_eV": {"initial_state": -0.38, "final_state": 0.04}}, {"atom": "Hf218", "place": "2.0 Å into the amorphous HfO₂ from interface 2", "bonds_angstrom": {"O164": 1.958, "O127": 2.007, "O103": 2.018, "O171": 2.076, "O122": 2.114}, "iao_charge": 1.58, "Hf 4f shift, eV": {"HSE06": -0.3, "r²SCAN": -0.3, "PBEsol": -0.28}, "parts_of_PBEsol's_shift_eV": {"initial_state": -0.23, "final_state": -0.05}}, {"atom": "Hf169", "place": "1.8 Å into the amorphous HfO₂ from interface 2", "bonds_angstrom": {"O102": 2.052, "O138": 2.063, "O120": 2.096, "O116": 2.182, "O106": 2.184, "O111": 2.221, "O109": 2.227}, "iao_charge": 1.55, "Hf 4f shift, eV": {"HSE06": -0.27, "r²SCAN": -0.26, "PBEsol": -0.26}, "parts_of_PBEsol's_shift_eV": {"initial_state": -0.17, "final_state": -0.09}}], "agreement_of_the_functionals_on_those_shifts": {"margin": 0.1, "all methods": {"on_each_atom's_sign": {"agree": 4, "disagree": 0, "too_close_to_tell": 3}, "on_each_pair's_order": {"agree": 15, "disagree": 0, "too_close_to_tell": 6}}, "r²SCAN against HSE06": {"on_each_atom's_sign": {"agree": 4, "disagree": 0, "too_close_to_tell": 3}, "on_each_pair's_order": {"agree": 15, "disagree": 0, "too_close_to_tell": 6}, "mean_difference": -0.00143, "mean_absolute_difference_as_percent_of_the_mean_size": 6.2, "mean_absolute_difference_in_changes_between_atoms_as_percent_of_their_mean_size": 6.1}, "PBEsol against HSE06": {"on_each_atom's_sign": {"agree": 4, "disagree": 0, "too_close_to_tell": 3}, "on_each_pair's_order": {"agree": 15, "disagree": 0, "too_close_to_tell": 6}, "mean_difference": 0.0, "mean_absolute_difference_as_percent_of_the_mean_size": 9.7, "mean_absolute_difference_in_changes_between_atoms_as_percent_of_their_mean_size": 9.8}}, "PBEsol's initial-state shifts of all the Hf atoms, with no hole": [{"layer": "amorphous HfO₂", "bonded_to": "five O", "atoms": 2, "mean_eV": -0.12, "range_eV": [-0.23, -0.01]}, {"layer": "amorphous HfO₂", "bonded_to": "six O", "atoms": 20, "mean_eV": -0.13, "range_eV": [-0.78, 0.7]}, {"layer": "amorphous HfO₂", "bonded_to": "seven O", "atoms": 15, "mean_eV": 0.08, "range_eV": [-0.63, 0.53]}, {"layer": "amorphous HfO₂", "bonded_to": "eight O", "atoms": 3, "mean_eV": 0.01, "range_eV": [0.0, 0.02]}], "median minutes for one hole on 32 CPUs, with each functional starting from the last one's orbitals": {"PBEsol": 11.9, "r²SCAN": 7.8, "HSE06": 50.9}, "run_times": ["single points of the ground state in VASP, in PBEsol, then r²SCAN, then HSE06 (221 atoms): 6,482 s on 32 vCPUs (Intel Xeon).", "single points with a core hole in VASP, in PBEsol, then r²SCAN, then HSE06, 7 runs (221 atoms): 2,802 to 5,117 s each on 32 vCPUs (AMD EPYC, Intel Xeon)."]}